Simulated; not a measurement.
{"formula": "Ni5Pt7", "space_group": "Pmm2", "property": "orbital make-up of the electronic states", "method": {"name": "r²SCAN, with Löwdin's projections of the states", "program": "our DFT code", "known_error": "In our tests on 61 crystals, our DFT code and VASP agreed within 0.05 eV on a centre and 1 point on a share nine times in ten, but another choice of orbitals often changes a share by 10 to 60% of itself, and typically moves a centre by 0.1 eV, or by 0.3 for an early metal's d and 0.7 for a metal's p."}, "notes": ["Our DFT code projects the states on free atoms' orbitals, made orthogonal by Löwdin's method, and our own script averages over energy, so counts and shares are approximate.", "A shell's centre is the mean energy of the middle 80% of its filled states, over all its element's atoms, and its marks are the means around their 10% and 90% points. Its count includes its share of the bonds, so a formally empty shell has one too.", "Energies are from the Fermi level, and states are counted down to −12 eV. A shell may have gaps between its marks, so its centre is a mean and needn't be a level. Weight in a distant band can pull a mark far out, and the centre too.", "Densities of states are of both spins, and are converged to about 5%, except beside narrow peaks and in dips. Those at the Fermi level are averaged over about 0.1 eV, so beside a steep edge they take in its tail.", "The rest of the states lies in shells that aren't named, such as most elements' outer s, or in no orbital, as between the atoms. Most metals' empty p shells aren't projected on, so their neighbours' counts and shares take in part of that weight.", "These states are calculated without spin–orbit coupling, which would split Pt 5d.", "The remaining notes are on the crystal's structure and ground state.", "r²SCAN can give a metal moments that are too large, or that the real one lacks, and can choose the wrong order."], "structure": {"cell": {"a": 2.718, "b": 8.051, "c": 7.502}, "sites": [["Ni", "1a", 0, 0, 0], ["Ni", "2g", 0, 0.3278, 0.4874], ["Ni", "2h", 0.5, 0.1618, 0.2356], ["Pt", "1a", 0, 0, 0.4666], ["Pt", "1d", 0.5, 0.5, 0.262], ["Pt", "1d", 0.5, 0.5, 0.726], ["Pt", "2g", 0, 0.3216, 1.0023], ["Pt", "2h", 0.5, 0.1662, 0.7352]], "relaxed_in": "r²SCAN", "starting_structure": "a calculated one from the Alexandria database"}, "values": {"filled_shells": {"Ni 3d": {"electrons_per_atom": 8.7, "centre_eV": -2.33, "lower_mark_eV": -4.5, "upper_mark_eV": -0.8}, "Pt 5d": {"electrons_per_atom": 9.0, "centre_eV": -3.58, "lower_mark_eV": -6.1, "upper_mark_eV": -0.9}}, "states_at_the_fermi_level_per_eV_per_atom": 0.61, "mean_states_per_eV_per_atom_in_ranges_from_the_fermi_level": {"−1.5 to 0 eV": 1.41, "−0.3 to 0 eV": 0.76, "0 to 0.3 eV": 0.72, "0 to 1.5 eV": 0.62}, "shares_at_the_fermi_level_percent": {"Pt 5d": 48, "Ni 3d": 40, "the rest": 13}, "states_at_the_fermi_level_per_eV_per_atom_of_its_element": {"Ni 3d": 0.58, "Pt 5d": 0.5}}, "ground_state": {"method": "r²SCAN", "program": "our DFT code", "energy_above_hull_meV_per_atom": 30, "magnetic_order": "ferromagnetic"}, "notes_on_the_results": {"notes": ["Within 1.5 eV of the Fermi level the density of states, per eV and atom and averaged over about 0.1 eV, is highest (1.93) at −1.25 eV. Within 1.5 eV of the Fermi level it is lowest (0.28) at the upper end of that range."]}, "run_times": {"this_property": ["Our DFT code, r²SCAN single point with density of states (12 atoms, 325 k-points, 1,728-point k-mesh for the density of states, spin-polarised): 5.8 min on 16 vCPUs (Intel Xeon)."]}}